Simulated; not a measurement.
{"formula": "Ni2P2O7", "space_group": "C2/m", "property": "refractive index and optical absorption", "method": {"name": "r²SCAN+U by independent particles, moved to HSE06's gap, without excitons, local fields, phonons or spin–orbit coupling", "program": "dft", "known_error": "We have no test on magnets, and in our tests on 54 other crystals with direct gaps over 1.2 eV, it missed the refractive index measured below the gap by 3% on average."}, "notes": ["In a magnet one shift for all transitions is crude, and those within an ion's own shell, which colour many such crystals, are missing.", "The onsets share the error of HSE06's gap. In our tests on 44 magnetic insulators of 3d metals, HSE06 missed the measured gap, mostly an edge of absorption, by 0.7 eV on average, and was usually too wide.", "The remaining notes are on the crystal's structure and ground state.", "A real form can lie above another if it is made at high pressure or temperature. DFT can also misrank two forms, as r²SCAN puts rutile above anatase, and hcp Co above bcc.", "In our tests on oxides of divalent Mn or Ni, the gap in r²SCAN with a U was mostly too narrow, by up to 1.8 eV.", "r²SCAN+U can choose the wrong magnetic order, or give one to a crystal that really has none."], "values": {"refractive_index_at_long_wavelengths": 1.74, "electronic_permittivity": 3.01, "refractive_index_at_589_nm": 1.75, "refractive_index_at_589_nm_by_polarisation": {"at 7° from c": 1.74, "along b": 1.76, "nearly perpendicular to the bc plane": 1.76}, "birefringence_at_long_wavelengths": 0.019, "birefringence_at_589_nm": 0.021, "abbe_number": 58, "onset_of_direct_absorption_at_1_per_μm_eV": 5.47, "onset_above_band_gap_eV": 0.19, "onset_of_direct_absorption_at_10_per_μm_eV": 5.8, "direct_absorption_at_589_nm_per_μm": 0, "efficiency_of_an_ideal_solar_cell_0.5_μm_thick_by_direct_absorption_percent": 0.0}, "structure": {"cell": {"a": 6.434, "b": 8.254, "c": 4.472, "beta": 102.87}, "sites": [["Ni", "4g", 0, 0.3135, 0], ["P", "4i", 0.2206, 0, 0.4079], ["O", "2c", 0, 0, 0.5], ["O", "4i", 0.3796, 0, 0.7171], ["O", "8j", 0.2298, 0.154, 0.2234]], "relaxed_in": "r²SCAN+U (U = 2.4 eV on Ni)", "starting_structure": "a calculated one from the Materials Project"}, "ground_state": {"method": "r²SCAN+U", "program": "dft", "energy_above_hull_meV_per_atom": 10, "magnetic_order": "antiferromagnetic"}, "notes_on_the_results": {"notes": ["Every transition is moved up by 1.25 eV, which makes the least direct gap 5.35 eV, as in HSE06. The band gap in HSE06 is 5.27 eV, and without phonons nothing is absorbed between the two.", "The transition across r²SCAN+U's least direct gap is forbidden or nearly so: its Kane energy 2|p|²/m is under 0.01 eV. No transition at that point up to 3.0 eV higher has a mean Kane energy of 1 eV.", "Some polarisation reaches 1 per μm at 5.42 eV, and at 5.62 eV all of them do, a spread of 0.20 eV. The first polarisation lies along a and the last perpendicular to the ab plane, 89° apart.", "Up to 12 eV, the mean ε₂, smoothed, has peaks of 1.1 at 7.2 eV and 3.5 at 11.4 eV.", "The remaining notes are on the crystal's structure and ground state.", "The crystal lies 10 meV per atom above another structure of this formula, a measured one (COD 1007247) in space group P2_1/c."]}, "run_times": {"this_property": ["HSE06 single point with band energies (22 atoms, 24 k-points, bands at 5 k-points, spin-polarised): 40 s on 16 vCPUs (AMD EPYC).", "r²SCAN+U single point with independent-particle optics, 2 runs (22 atoms, 180 k-points, spin-polarised): 27 s (1 k-point for the optics, 55 empty bands) and 12 min (76 empty bands) on 16 vCPUs (AMD EPYC).", "Together these used 3.6 vCPU-hours."]}}